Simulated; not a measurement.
{"formula": "CaZn7O8", "space_group": "P3m1", "property": "electronic permittivity and Born charges", "method": {"name": "HSE06 perturbation theory, with the ions held, on the structure from r²SCAN", "program": "dft", "known_error": "In our tests of HSE06 on 19 crystals without moments, the electronic permittivity was typically 2% from the measured one, and at worst 35% too low."}, "notes": ["Those differ slightly, which adds to the error of any difference between the runs, and can by itself fail a check.", "The indices and the reflectance, at normal incidence, hold well below the gap and above the vibrations, and the polarisability is by Clausius and Mossotti's relation. A single permittivity is a mean over directions, and the single index and the reflectance follow from the mean electronic permittivity. The principal indices are listed lowest first, and the birefringence is their spread.", "Tensors have x along a and y in the plane of a and b, and a Born tensor is that of the atom at its site's listed position, with a row for each direction of the field. An element's sites are numbered in the structure's order.", "The structure's stability wasn't tested in HSE06.", "The remaining notes are on the crystal's structure and ground state.", "The gap of an oxide of Zn, Cd, In or tetravalent Sn in r²SCAN is often half the real one."], "caution": "Some of these results are doubtful; see the notes after them.", "values": {"electronic_permittivity": 3.67, "refractive_index": 1.92, "principal_refractive_indices": [1.912, 1.918, 1.918], "birefringence": 0.006, "reflectance_below_the_gap": 0.099, "electronic_polarisability_Å3_per_formula_unit": 22.3, "electronic_permittivity_tensor": [[3.68, 0, 0], [0, 3.68, 0], [0, 0, 3.65]], "born_charges_e": [{"site": "Ca", "mean": 2.26, "tensor": [[2.26, 0, 0], [0, 2.26, 0], [0, 0, 2.28]]}, {"site": "Zn1", "mean": 2.12, "tensor": [[2.11, 0, 0], [0, 2.11, 0], [0, 0, 2.14]]}, {"site": "Zn2", "mean": 2.05, "tensor": [[2.09, -0.14, -0.03], [-0.14, 1.93, 0.02], [-0.04, 0.02, 2.13]]}, {"site": "Zn3", "mean": 2.07, "tensor": [[2.11, -0.02, 0], [-0.02, 2.09, 0], [0.06, -0.04, 2.02]]}, {"site": "O1", "mean": -2.11, "tensor": [[-2.21, 0, 0], [0, -2.21, 0], [0, 0, -1.91]]}, {"site": "O2", "mean": -2.14, "tensor": [[-2.14, 0, 0], [0, -2.14, 0], [0, 0, -2.13]]}, {"site": "O3", "mean": -2.12, "tensor": [[-2.11, 0.02, 0], [0.02, -2.09, 0], [-0.02, 0.01, -2.15]]}, {"site": "O4", "mean": -2.05, "tensor": [[-1.97, -0.08, 0.07], [-0.08, -2.06, -0.04], [0.01, -0.01, -2.12]]}]}, "structure": {"cell": {"a": 6.603, "c": 5.249}, "sites": [["Ca", "1a", 0, 0, 0], ["Zn", "1b", "1/3", "2/3", 0.4979], ["Zn", "3d", 0.5001, 0.4999, 0.9969], ["Zn", "3d", 0.8285, 0.1715, 0.5015], ["O", "1a", 0, 0, 0.4311], ["O", "1b", "1/3", "2/3", 0.88], ["O", "3d", 0.4987, 0.5013, 0.3769], ["O", "3d", 0.8196, 0.1804, 0.8735]], "relaxed_in": "r²SCAN", "starting_structure": "a calculated one, made by putting other elements into a structure from the Materials Project or the Crystallography Open Database and relaxing it with the learned potential PET-OMat"}, "ground_state": {"method": "r²SCAN", "program": "dft", "energy_above_hull_meV_per_atom": 39, "magnetic_order": "none"}, "notes_on_the_results": {"notes": ["The field's k-mesh was a little too coarse. So HSE06's response is corrected by two thirds of the change that r²SCAN shows from that mesh to a converged one, since HSE06's electronic permittivity changed by about that share in our tests. Uncorrected, the mean electronic permittivity is 3.62."]}, "run_times": {"this_property": ["HSE06 single point (16 atoms, 36 k-points): 17 s on 16 vCPUs (AMD EPYC).", "HSE06 DFPT permittivity and Born charges with their ground state (16 atoms, 36 k-points): 6.6 min on 16 vCPUs (AMD EPYC).", "r²SCAN DFPT permittivity and Born charges with their ground state (16 atoms, 36 k-points): 39 s on 16 vCPUs (AMD EPYC).", "r²SCAN DFPT permittivity and Born charges with their ground state (16 atoms, 80 k-points, further k-points of its own for the field's response): 54 s on 16 vCPUs (AMD EPYC).", "Together these used 2.3 vCPU-hours."]}}